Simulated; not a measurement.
{"formula": "Y3Rh9Sn3Si2", "space_group": "P-62m", "property": "Seebeck coefficient against doping and temperature", "of": {"carriers": "electrons"}, "method": {"name": "Boltzmann equation at a constant relaxation time, on r²SCAN's bands with spin–orbit coupling", "program": "The DFT code and BoltzTraP2 26.3.1", "known_error": "In our tests on six undoped semimetals at 300 K, it had the wrong sign in four, and missed the measured coefficients by 9 to 177 μV/K. In later tests with the DFT code on ScAs and WSi₂, whose bands overlap by over 1 eV, it had the right signs, and missed their small coefficients by up to 7 μV/K. Our only test on a doped crystal whose bands overlap by over 0.1 eV in r²SCAN was Cu₃SbSe₄, which is really a semiconductor, and there it missed measured coefficients by up to 340 μV/K. Our checks add no k-points between the lines that a note describes, so a value can occasionally be off by several times what they show, above all where many bands cross near an edge, as in a supercell."}, "notes": ["Each mass is that of one parabolic band with as many electrons and the same conductivity or Seebeck coefficient. Those are of the electrons alone, and count the undoped crystal's own among them.", "The values without an axis are for grains of all orientations side by side.", "While one sign of carrier conducts, the coefficient depends on how the relaxation time changes with energy, and not on its length. The second set of values has scattering in proportion to the density of states, which in doped crystals missed measurements by more, nearly always falling short, and sometimes had the wrong sign. Among undoped semimetals it had the measured sign in CoSi, NbP, NbAs, TaAs and ScAs, but on r²SCAN's bands not in Fe₂VAl.", "Doping only moves the Fermi level in the static crystal's bands, which is crude at 10²¹ per cm³. Phonon drag and polarons are left out, and whether the crystal can be so doped or so heated isn't calculated."], "caution": "Some of these results are doubtful; see the notes after them.", "values": {"net_doping_per_cm3": [1e+18, 1e+19, 1e+20, 1e+21], "seebeck_coefficient_microvolt_per_K": {"300 K": [-6, -7, -8, -18], "600 K": [-11, -11, -13, -25], "900 K": [-12, -12, -14, -27]}, "seebeck_coefficient_with_scattering_by_density_of_states_microvolt_per_K": {"300 K": [18, 18, 17, 8], "600 K": [20, 20, 20, 16], "900 K": [17, 17, 18, 17]}, "seebeck_coefficient_by_axis_microvolt_per_K": {"a": {"300 K": [-9, -9, -12, -38], "600 K": [-15, -15, -19, -45], "900 K": [-11, -11, -15, -39]}, "c": {"300 K": [-6, -6, -7, -12], "600 K": [-10, -10, -11, -19], "900 K": [-12, -13, -14, -23]}}, "conductivity_over_relaxation_time_1e18_per_ohm_m_s": {"300 K": [110, 110, 110, 130], "600 K": [120, 120, 120, 130], "900 K": [130, 130, 130, 140]}, "conductivity_over_relaxation_time_by_axis_1e18_per_ohm_m_s": {"a": {"300 K": [34, 34, 34, 44], "600 K": [39, 39, 39, 47], "900 K": [45, 45, 45, 50]}, "c": {"300 K": [270, 270, 270, 300], "600 K": [280, 280, 280, 310], "900 K": [300, 300, 300, 310]}}, "undoped_seebeck_coefficient_microvolt_per_K": {"300 K": -6, "600 K": -11, "900 K": -12}, "undoped_seebeck_coefficient_with_scattering_by_density_of_states_microvolt_per_K": {"300 K": 18, "600 K": 20, "900 K": 17}, "undoped_seebeck_coefficient_by_axis_microvolt_per_K": {"a": {"300 K": -9, "600 K": -15, "900 K": -11}, "c": {"300 K": -6, "600 K": -9, "900 K": -12}}, "undoped_conductivity_over_relaxation_time_1e18_per_ohm_m_s": {"300 K": 110, "600 K": 120, "900 K": 130}, "undoped_conductivity_over_relaxation_time_by_axis_1e18_per_ohm_m_s": {"a": {"300 K": 34, "600 K": 39, "900 K": 45}, "c": {"300 K": 270, "600 K": 280, "900 K": 300}}, "undoped_carriers_of_each_sign_per_cm3": {"300 K": 4.1e+21, "600 K": 4.1e+21, "900 K": 4.1e+21}, "fermi_level_above_the_conduction_band_bottom_eV": {"300 K": [0.85, 0.85, 0.86, 0.93], "600 K": [0.84, 0.84, 0.85, 0.92], "900 K": [0.83, 0.83, 0.84, 0.91]}, "conductivity_mass_in_electron_masses": {"300 K": [1.4, 1.4, 1.4, 1.4], "600 K": [1.4, 1.4, 1.4, 1.4], "900 K": [1.3, 1.3, 1.3, 1.4]}, "seebeck_mass_in_electron_masses": {"300 K": [0.64, 0.65, 0.73, 1.4], "600 K": [0.67, 0.67, 0.72, 1.1], "900 K": [0.73, 0.73, 0.76, 1.0]}, "highest_power_factor_over_relaxation_time_1e10_W_per_m_K2_s": {"300 K": 4.3, "600 K": 8.3, "900 K": 10}, "doping_at_that_power_factor_per_cm3": {"300 K": 1e+21, "600 K": 1e+21, "900 K": 1e+21}, "seebeck_coefficient_at_that_power_factor_microvolt_per_K": {"300 K": -18, "600 K": -25, "900 K": -27}, "overlap_of_these_bands_eV": 1.65}, "structure": {"cell": {"a": 9.755, "c": 3.484}, "sites": [["Y", "3f", 0.3989, 0, 0], ["Rh", "3g", 0.1636, 0, 0.5], ["Rh", "6k", 0.1847, 0.7018, 0.5], ["Sn", "3f", 0.7596, 0, 0], ["Si", "2c", "1/3", "2/3", 0]], "relaxed_in": "r²SCAN", "starting_structure": "a calculated one from the Materials Cloud three-dimensional crystals database, as copied in the data set Massive Atomic Diversity"}, "ground_state": {"method": "r²SCAN", "program": "dft", "energy_above_hull_meV_per_atom": 0, "magnetic_order": "none"}, "notes_on_the_results": {"notes": ["The undoped crystal's own electrons and holes change the coefficient by 10 μV/K or more up to 10²¹ per cm³ at 300 K, up to 10²¹ at 600 K and up to 10²¹ at 900 K, and the second set's often at heavier doping and lower temperature too. Those values hang on the overlap, and on giving electrons and holes the same relaxation time. HSE06 gives these bands no gap.", "The bands have an overlap of 1.65 eV, against an overlap of 1.65 eV without spin–orbit coupling. A narrow gap or an overlap can change much with the method, and these results with it.", "Within 0.3 eV of their bottom, the conduction bands have minima at A (one valley) and at a point near k = (0.23, 0.23, 0.47) (6 valleys, in one spin–orbit branch, 0.13 eV higher). Here k is in the reciprocal axes of the conventional cell. Valleys with a barrier of under 15 meV between them count as one. Where the coupling parts the spins, a valley that is named for a point may lie beside it. Where two bands cross, the interpolation can make the crossing look like a valley.", "The sums count the calculated bands' states within 1.2 eV of the band edges, with BoltzTraP2's limit on the Fermi function's argument (fd._FD_XMAX) set to 60. For the second set, our script finds the mean squared velocity at each energy in bins of 0.005 meV, on up to eight randomly shifted k-meshes.", "BoltzTraP2 interpolated the bands from 1,830 k-points that symmetry leaves distinct, and misses further points in and around the overlap by about 2 meV. The crystal's lattice planes lie up to 8.4 Å apart, so each k-point near a band edge was put on a line of 16 across the zone, at right angles to those planes. As a check, the sums were repeated with lines of half as many, and on a coarser mesh of the interpolated bands, each time with other random shifts. That changes the given tables of Seebeck coefficients and conductivities by 1% or less, with a coefficient's size taken as at least 86 μV/K and at most 500.", "If the real crystal has a gap, even HSE06 may leave it too narrow or closed, since the structure was relaxed without one, which can move the bonds that set it.", "The undoped values hang on the overlap, and the coefficient above all on the assumption that electrons and holes have the same relaxation time. At 300, 600 and 900 K the two sets disagree even in its sign, so the bands alone don't settle it.", "The highest power factor is sought among the dopings of 10¹⁷ to 10²¹ per cm³ that give the coefficient the carriers' own sign, and leave the Fermi level within 0.5 eV of the overlap. At 300, 600 and 900 K it is still rising at one of those limits. At 300, 600 and 900 K its coefficient is under 100 μV/K in size, so the carriers' own conduction of heat would leave a poor thermoelectric."]}, "run_times": {"this_property": ["r²SCAN+SOC single point with band energies, 6 runs (17 atoms, 300 k-points): from 50 s (bands at 24 k-points) to 2.3 min (bands at 126 k-points) on 16 vCPUs (AMD EPYC), summing to 11 min.", "r²SCAN+SOC single point with band energies, 8 runs (17 atoms, 300 k-points): from 3.2 min (bands at 151 k-points) to 14 min (bands at 152 k-points) on 16 vCPUs (Intel Xeon), summing to 53 min.", "BoltzTraP2, band interpolation and Boltzmann transport, 3 runs (17 atoms, 62 bands): from 1.9 min (1,830 irreducible k-points) to 3.6 min (1,397 irreducible k-points) on 4 vCPUs, summing to 9.1 min.", "BoltzTraP2, band interpolation and search for valleys (17 atoms, 62 bands, 622 irreducible k-points): 16 s on 4 vCPUs (AMD EPYC).", "Together these used 18 vCPU-hours."]}}